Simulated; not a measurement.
{"material": "Cr(110) on Si₃N₄(10−10) (α-silicon nitride structure)", "family": "metal films on covalent crystals", "design": {"metal": "Cr(110)", "substrate": "alpha-Si3N4(10-10)"}, "interface": "Cr(110) on Si₃N₄(10−10) (α-silicon nitride structure)", "metal_structure": "bcc", "model": "A clean film on a clean face, at 0 K. It is strained to a common cell with at least six of its atoms to a layer, and never to a smaller one or a multiple of that, even where the two lattices match, so it usually meets the face at many different sites. The work of adhesion is the work to part them, or twice the metal's surface energy if that is less. The contact angle follows from it by the Young–Dupré equation.", "method": "r²SCAN+rVV10 with PAW at 450 eV, in our DFT code. The learned potential PET-MAD searched for the face's reconstruction and the film's placing, and DFT relaxed the lowest that it found, with the ceramic's lower half held and the film's outer layers rigid. There is no dipole correction. The search left different reconstructions on the slab's top and its underside. The ceramic's surface energy is that of a slab with the lower of those two reconstructions on both sides, by r²SCAN+rVV10 in our DFT code, with its own PAW datasets and a smooth cutoff centred on 510 eV. Each material's crystal, the ceramic's surface energy, the metal's and an insulator's band edges were calculated once beforehand, and aren't among this design's timed runs. The crystals and edges are from our DFT code, and a surface energy whose method isn't given above is from our DFT code.", "check_against_measurements": {"summary": "This method failed its check. The work of adhesion was compared with published wetting, mostly read at second hand. Nearly all is of liquid drops, whose works were divided by 0.78, the median ratio of the liquids' measured tensions to the calculated surface energies. On 27 pairs, changes were 0.65 J/m² off, where 0.45 was allowed and predicting none gives 0.61, and the values were 0.7 J/m² too high on average, perhaps because the measured faces were oxidised. Changes of metal on one crystal were 0.44 off, against 0.70, and changes of crystal 0.92, against 0.36. The angle was not scored, and the height and the barrier are unchecked. Only six of the listed crystals were compared, and no film of Sb, Bi or a compound.", "properties": {}}, "warnings": ["This method makes chromium far too magnetic, with 2.4 to 2.8 μB inside test films and a lattice constant of 2.945 Å in our DFT code, and 2.7 μB and 2.950 Å for the crystal in VASP, against a measured 0.62 μB and 2.884 Å (as quoted by Harris-Lee et al. 2021, arXiv:2103.02532). Held nonmagnetic, in cells of other strains, its surface energy was a quarter higher, and its work to part about 0.1 J/m² higher on three oxides and 1.0 higher on one nitride. So its values needn't be real chromium's.", "The pair was screened for reactions by a potential with no spin, which can miss this metal's."], "caution": "Some of these results are doubtful; see the notes after them.", "work_of_adhesion_J_per_m2": null, "work_to_part_J_per_m2": null, "work_to_part_before_sides_relax_J_per_m2": null, "work_to_part_by_PET_MAD_J_per_m2": null, "given_back_as_sides_relax_J_per_m2": null, "contact_angle_degrees": null, "metal_surface_energy_J_per_m2": 3.13, "ceramic_surface_energy_mean_of_both_faces_J_per_m2": 2.9, "first_layer_above_highest_ceramic_atom_angstrom": 1.73, "first_layer_to_nearest_ceramic_atom": {"Cr–Si": {"least_angstrom": 2.29, "mean_angstrom": 2.67, "film_atoms": 22, "film_atoms_near_the_least": 12, "near_means_within_angstrom": 0.35}, "Cr–N": {"least_angstrom": 2.04, "mean_angstrom": 2.54, "film_atoms": 22, "film_atoms_near_the_least": 11, "near_means_within_angstrom": 0.35}}, "in_the_top_angstrom_of_a_cell_of_the_bare_face": "5 N and 3 Si, for the reconstruction under the film", "area_angstrom2": 130.4, "film_principal_strains": [-0.0045, -0.0292], "angle_as_laid_between_film_shortest_in_plane_bond_and_face_shortest_repeat_degrees": 24.7, "k_mesh": [3, 2, 1], "electron_barrier_with_HSE06_edges_eV": null, "ceramic_HSE06_gap_on_its_mesh_eV": 6.14, "barrier_range_over_the_middle_atoms_eV": null, "barrier_definition": "The bulk's HSE06 conduction edge, lined up on the electrostatic potential at the slab's middle atoms, less the slab's r²SCAN+rVV10 Fermi level. The range is the span of those atoms' line-ups. That span is between single sites of a thin, relaxed slab, and isn't the mean's error. In 173 test designs the innermost atoms alone moved the mean by at most about 0.25 eV.", "bulk_HSE06_and_r2SCAN_edges_seconds_on_16_CPUs": 224, "crystals": ["Si₃N₄ is indexed in P31c, with a = 7.742 Å, c = 5.614 Å, as DFT relaxed it. It started from the Materials Project's entry mp-2245, which PET-MAD relaxed first."], "structure_relaxed_by_PET_MAD": {"cell_angstrom": [[-7.742, 5.614, 0.0], [-7.742, -11.228, 0.0], [0.0, 0.0, 30.742]], "elements": ["Si", "Si", "Si", "Si", "Si", "Si", "N", "N", "N", "N", "N", "N", "N", "N", "N", "N", "N", "N", "N", "N", "N", "Si", "Si", "Si", "Si", "Si", "Si", "Si", "Si", "Si", "Si", "Si", "Si", "N", "N", "N", "N", "N", "N", "N", "N", "N", "N", "N", "N", "N", "N", "N", "N", "N", "N", "Si", "Si", "Si", "Si", "Si", "Si", "Si", "Si", "Si", "Si", "Si", "Si", "N", "N", "N", "N", "N", "N", "N", "N", "N", "N", "N", "N", "N", "N", "N", "Si", "Si", "Si", "Si", "Si", "Si", "Si", "Si", "Si", "Si", "Si", "Si", "N", "N", "N", "N", "N", "N", "N", "N", "N", "N", "N", "N", "N", "N", "N", "Si", "Si", "Si", "Si", "Si", "Si", "Si", "Si", "Si", "Si", "Si", "Si", "N", "N", "N", "N", "N", "N", "N", "N", "N", "N", "N", "N", "N", "N", "N", "N", "N", "N", "Si", "Si", "Si", "Si", "Si", "Si", "Si", "Si", "Si", "Si", "Si", "Si", "N", "N", "N", "N", "N", "N", "N", "N", "N", "N", "N", "N", "N", "N", "N", "Si", "Si", "Si", "Si", "Si", "Si", "Cr", "Cr", "Cr", "Cr", "Cr", "Cr", "Cr", "Cr", "Cr", "Cr", "Cr", "Cr", "Cr", "Cr", "Cr", "Cr", "Cr", "Cr", "Cr", "Cr", "Cr", "Cr", "Cr", "Cr", "Cr", "Cr", "Cr", "Cr", "Cr", "Cr", "Cr", "Cr", "Cr", "Cr", "Cr", "Cr", "Cr", "Cr", "Cr", "Cr", "Cr", "Cr", "Cr", "Cr", "Cr", "Cr", "Cr", "Cr", "Cr", "Cr", "Cr", "Cr", "Cr", "Cr", "Cr", "Cr", "Cr", "Cr", "Cr", "Cr", "Cr", "Cr", "Cr", "Cr", "Cr", "Cr", "Cr", "Cr", "Cr", "Cr", "Cr", "Cr", "Cr", "Cr", "Cr", "Cr", "Cr", "Cr", "Cr", "Cr", "Cr", "Cr", "Cr", "Cr", "Cr", "Cr", "Cr", "Cr"], "positions_angstrom": [[-10.139, -2.974, 6.534], [-10.139, -8.589, 6.534], [-2.397, -2.974, 6.534], [-12.058, -1.124, 6.71], [-12.058, -6.738, 6.71], [-4.316, -1.124, 6.71], [-6.486, -8.555, 5.5], [-6.486, 2.674, 5.5], [-6.486, -2.94, 5.5], [-5.366, -5.536, 5.989], [-13.108, -5.536, 5.989], [-5.366, 0.078, 5.989], [-11.666, -2.646, 5.928], [-11.666, -8.261, 5.928], [-3.924, -2.646, 5.928], [-9.051, -4.205, 6.053], [-9.051, -9.82, 6.053], [-9.051, 1.409, 6.053], [-9.053, -1.675, 6.152], [-9.053, -7.289, 6.152], [-1.311, -1.674, 6.152], [-7.848, -2.92, 6.346], [-7.848, -8.535, 6.346], [-7.848, 2.694, 6.346], [-9.157, -0.114, 6.854], [-9.157, -5.728, 6.854], [-1.415, -0.114, 6.854], [-6.213, -5.592, 7.577], [-13.955, -5.592, 7.577], [-6.213, 0.022, 7.577], [-5.227, -3.794, 6.013], [-12.969, -3.794, 6.013], [-5.227, 1.82, 6.013], [-10.782, -0.17, 7.486], [-10.782, -5.784, 7.486], [-3.04, -0.17, 7.486], [-5.354, -6.969, 8.086], [-13.096, -6.969, 8.086], [-5.354, -1.355, 8.086], [-7.843, -0.031, 8.052], [-7.843, -5.645, 8.052], [-0.1, -0.031, 8.052], [-7.652, -2.879, 8.14], [-7.652, -8.493, 8.14], [-7.652, 2.735, 8.14], [-13.016, -4.124, 8.033], [-5.274, 1.491, 8.033], [-5.274, -4.123, 8.033], [-10.386, -3.182, 8.268], [-10.386, -8.797, 8.268], [-2.644, -3.182, 8.268], [-11.368, -4.554, 8.594], [-3.626, 1.061, 8.594], [-3.626, -4.553, 8.594], [-6.079, -8.352, 8.725], [-6.079, 2.876, 8.725], [-6.079, -2.738, 8.725], [-8.972, -2.937, 9.21], [-8.972, -8.552, 9.21], [-8.972, 2.677, 9.21], [-8.079, -0.091, 9.775], [-8.079, -5.706, 9.775], [-0.337, -0.091, 9.775], [-8.936, -4.313, 10.279], [-8.936, -9.927, 10.279], [-8.936, 1.302, 10.279], [-8.95, -1.525, 10.213], [-8.95, -7.139, 10.213], [-1.208, -1.525, 10.213], [-11.614, -4.813, 10.279], [-3.872, 0.802, 10.279], [-3.872, -4.813, 10.279], [-6.017, -8.585, 10.432], [-6.017, 2.644, 10.432], [-6.017, -2.971, 10.432], [-6.566, -5.803, 10.652], [-14.308, -5.803, 10.652], [-6.566, -0.189, 10.652], [-13.184, -4.514, 10.974], [-5.442, 1.1, 10.974], [-5.442, -4.514, 10.974], [-10.264, -4.514, 11.358], [-2.522, 1.1, 11.358], [-10.264, 1.1, 11.358], [-6.393, -7.321, 11.523], [-6.393, 3.907, 11.523], [-6.393, -1.707, 11.523], [-9.333, -1.727, 11.887], [-9.336, -7.35, 11.891], [-1.591, -1.723, 11.897], [-10.463, -2.998, 12.211], [-10.483, -8.611, 12.212], [-2.727, -2.998, 12.204], [-9.935, -0.196, 12.48], [-9.945, -5.815, 12.464], [-2.244, -0.202, 12.471], [-7.76, -2.036, 12.547], [-7.755, -7.665, 12.546], [-7.755, 3.563, 12.548], [-12.809, -4.28, 12.65], [-5.082, 1.322, 12.669], [-5.061, -4.298, 12.66], [-5.101, -7.12, 12.684], [-12.857, -7.116, 12.678], [-5.125, -1.497, 12.698], [-11.917, -2.875, 13.155], [-4.198, 2.744, 13.172], [-4.186, -2.87, 13.133], [-5.161, -5.696, 13.637], [-12.938, -5.679, 13.61], [-5.202, -0.065, 13.659], [-9.974, -0.065, 14.202], [-10.025, -5.693, 14.182], [-2.323, -0.044, 14.196], [-7.57, -7.32, 14.22], [-7.559, 3.925, 14.221], [-7.562, -1.703, 14.216], [-6.728, -5.79, 14.356], [-14.501, -5.753, 14.316], [-6.758, -0.161, 14.409], [-9.174, -1.49, 14.842], [-9.198, -7.107, 14.79], [-1.462, -1.455, 14.745], [-11.597, -0.059, 14.775], [-11.652, -5.644, 14.731], [-3.947, -0.021, 14.83], [-11.647, -2.833, 14.91], [-3.946, 2.81, 14.93], [-3.906, -2.843, 14.87], [-9.225, -4.262, 14.738], [-9.249, -9.84, 14.692], [-9.184, 1.357, 14.794], [-6.768, -8.573, 15.138], [-6.752, 2.67, 15.169], [-6.751, -2.994, 15.065], [-7.604, -10.105, 15.108], [-7.524, 1.131, 15.238], [-7.568, -4.509, 15.117], [-10.001, -2.879, 15.525], [-10.038, -8.473, 15.506], [-2.256, -2.812, 15.435], [-13.004, -2.832, 16.015], [-5.27, 2.812, 16.103], [-5.262, -2.893, 15.955], [-11.806, -0.047, 16.466], [-11.883, -5.682, 16.419], [-4.303, -0.004, 16.538], [-12.86, -4.293, 16.965], [-4.96, 1.479, 17.196], [-5.093, -4.35, 16.928], [-5.158, -6.969, 17.002], [-13.08, -6.846, 16.938], [-5.405, -1.393, 16.862], [-7.722, -5.114, 16.713], [-7.828, -10.826, 16.65], [-7.688, 0.533, 16.865], [-9.828, -3.178, 17.256], [-9.94, -8.907, 17.193], [-9.836, 2.612, 17.139], [-10.441, -0.152, 17.451], [-10.433, -6.029, 17.158], [-2.895, -0.43, 17.376], [-9.243, -4.856, 17.436], [-1.581, 0.714, 17.436], [-9.207, 1.058, 17.492], [-14.136, -5.476, 17.493], [-7.019, -0.933, 17.507], [-6.328, -5.57, 17.536], [-15.65, -5.88, 19.4], [-11.102, 3.46, 18.662], [-10.228, 0.566, 19.458], [-13.513, -1.401, 19.225], [-17.043, -3.26, 19.217], [-20.667, -5.226, 19.219], [-14.999, 1.254, 19.418], [-18.366, -0.768, 19.091], [-14.283, -8.443, 19.308], [-16.314, 3.691, 19.112], [-12.232, -3.934, 19.165], [-13.062, -6.42, 19.279], [-16.739, -8.211, 19.166], [-7.594, 0.548, 19.296], [-11.139, -1.55, 18.835], [-14.594, -3.649, 19.354], [-18.086, -5.728, 19.357], [-12.623, 1.114, 19.232], [-15.981, -1.043, 19.347], [-19.32, -3.199, 18.848], [-13.837, 3.546, 19.336], [-17.524, 1.71, 19.403], [-13.865, -4.903, 21.225], [-17.469, -6.989, 21.18], [-16.048, -9.507, 21.169], [-11.859, -0.309, 21.181], [-15.29, -2.339, 21.162], [-18.798, -4.356, 21.136], [-13.147, 2.313, 21.14], [-16.753, 0.201, 21.226], [-20.166, -1.847, 21.159], [-14.598, 4.81, 21.179], [-10.417, -2.801, 21.202], [-14.953, -7.213, 21.153], [-10.752, 2.008, 21.168], [-9.35, -0.599, 21.16], [-12.799, -2.582, 21.142], [-16.365, -4.658, 21.224], [-19.874, -6.641, 21.179], [-14.234, -0.018, 21.223], [-17.782, -2.108, 21.168], [-21.244, -4.104, 21.104], [-15.659, 2.52, 21.194], [-11.452, -5.155, 21.153], [-15.662, -5.914, 23.16], [-11.439, 3.272, 23.16], [-10.031, 0.721, 23.16], [-13.55, -1.321, 23.16], [-17.07, -3.362, 23.16], [-20.589, -5.404, 23.16], [-14.958, 1.231, 23.16], [-18.477, -0.811, 23.16], [-14.254, -8.466, 23.16], [-16.366, 3.783, 23.16], [-12.143, -3.873, 23.16], [-13.198, -6.17, 23.16], [-16.718, -8.211, 23.16], [-7.568, 0.465, 23.16], [-11.087, -1.576, 23.16], [-14.606, -3.618, 23.16], [-18.125, -5.659, 23.16], [-12.495, 0.976, 23.16], [-16.014, -1.066, 23.16], [-19.533, -3.107, 23.16], [-13.902, 3.528, 23.16], [-17.421, 1.486, 23.16], [-13.902, -4.894, 25.242], [-17.421, -6.935, 25.242], [-16.014, -9.487, 25.242], [-11.791, -0.3, 25.242], [-15.31, -2.342, 25.242], [-18.829, -4.383, 25.242], [-13.198, 2.252, 25.242], [-16.718, 0.21, 25.242], [-20.237, -1.831, 25.242], [-14.606, 4.804, 25.242], [-10.383, -2.852, 25.242], [-14.958, -7.19, 25.242], [-10.735, 1.996, 25.242], [-9.327, -0.555, 25.242], [-12.846, -2.597, 25.242], [-16.366, -4.638, 25.242], [-19.885, -6.68, 25.242], [-14.254, -0.045, 25.242], [-17.773, -2.087, 25.242], [-21.292, -4.128, 25.242], [-15.662, 2.507, 25.242], [-11.439, -5.149, 25.242]]}, "structure_relaxed_by_DFT": {"cell_angstrom": [[-7.742, 5.614, 0.0], [-7.742, -11.228, 0.0], [0.0, 0.0, 30.742]], "elements": ["Si", "Si", "Si", "Si", "Si", "Si", "N", "N", "N", "N", "N", "N", "N", "N", "N", "N", "N", "N", "N", "N", "N", "Si", "Si", "Si", "Si", "Si", "Si", "Si", "Si", "Si", "Si", "Si", "Si", "N", "N", "N", "N", "N", "N", "N", "N", "N", "N", "N", "N", "N", "N", "N", "N", "N", "N", "Si", "Si", "Si", "Si", "Si", "Si", "Si", "Si", "Si", "Si", "Si", "Si", "N", "N", "N", "N", "N", "N", "N", "N", "N", "N", "N", "N", "N", "N", "N", "Si", "Si", "Si", "Si", "Si", "Si", "Si", "Si", "Si", "Si", "Si", "Si", "N", "N", "N", "N", "N", "N", "N", "N", "N", "N", "N", "N", "N", "N", "N", "Si", "Si", "Si", "Si", "Si", "Si", "Si", "Si", "Si", "Si", "Si", "Si", "N", "N", "N", "N", "N", "N", "N", "N", "N", "N", "N", "N", "N", "N", "N", "N", "N", "N", "Si", "Si", "Si", "Si", "Si", "Si", "Si", "Si", "Si", "Si", "Si", "Si", "N", "N", "N", "N", "N", "N", "N", "N", "N", "N", "N", "N", "N", "N", "N", "Si", "Si", "Si", "Si", "Si", "Si", "Cr", "Cr", "Cr", "Cr", "Cr", "Cr", "Cr", "Cr", "Cr", "Cr", "Cr", "Cr", "Cr", "Cr", "Cr", "Cr", "Cr", "Cr", "Cr", "Cr", "Cr", "Cr", "Cr", "Cr", "Cr", "Cr", "Cr", "Cr", "Cr", "Cr", "Cr", "Cr", "Cr", "Cr", "Cr", "Cr", "Cr", "Cr", "Cr", "Cr", "Cr", "Cr", "Cr", "Cr", "Cr", "Cr", "Cr", "Cr", "Cr", "Cr", "Cr", "Cr", "Cr", "Cr", "Cr", "Cr", "Cr", "Cr", "Cr", "Cr", "Cr", "Cr", "Cr", "Cr", "Cr", "Cr", "Cr", "Cr", "Cr", "Cr", "Cr", "Cr", "Cr", "Cr", "Cr", "Cr", "Cr", "Cr", "Cr", "Cr", "Cr", "Cr", "Cr", "Cr", "Cr", "Cr", "Cr", "Cr"], "positions_angstrom": [[-10.139, -2.974, 6.534], [-10.139, -8.589, 6.534], [-2.397, -2.974, 6.534], [-12.058, -1.124, 6.71], [-12.058, -6.738, 6.71], [-4.316, -1.124, 6.71], [-6.486, -8.555, 5.5], [-6.486, 2.674, 5.5], [-6.486, -2.94, 5.5], [-5.366, -5.536, 5.989], [-13.108, -5.536, 5.989], [-5.366, 0.078, 5.989], [-11.666, -2.646, 5.928], [-11.666, -8.261, 5.928], [-3.924, -2.646, 5.928], [-9.051, -4.205, 6.053], [-9.051, -9.82, 6.053], [-9.051, 1.409, 6.053], [-9.053, -1.675, 6.152], [-9.053, -7.289, 6.152], [-1.311, -1.674, 6.152], [-7.848, -2.92, 6.346], [-7.848, -8.535, 6.346], [-7.848, 2.694, 6.346], [-9.157, -0.114, 6.854], [-9.157, -5.728, 6.854], [-1.415, -0.114, 6.854], [-6.213, -5.592, 7.577], [-13.955, -5.592, 7.577], [-6.213, 0.022, 7.577], [-5.227, -3.794, 6.013], [-12.969, -3.794, 6.013], [-5.227, 1.82, 6.013], [-10.782, -0.17, 7.486], [-10.782, -5.784, 7.486], [-3.04, -0.17, 7.486], [-5.354, -6.969, 8.086], [-13.096, -6.969, 8.086], [-5.354, -1.355, 8.086], [-7.843, -0.031, 8.052], [-7.843, -5.645, 8.052], [-0.1, -0.031, 8.052], [-7.652, -2.879, 8.14], [-7.652, -8.493, 8.14], [-7.652, 2.735, 8.14], [-13.016, -4.124, 8.033], [-5.274, 1.491, 8.033], [-5.274, -4.123, 8.033], [-10.386, -3.182, 8.268], [-10.386, -8.797, 8.268], [-2.644, -3.182, 8.268], [-11.368, -4.554, 8.594], [-3.626, 1.061, 8.594], [-3.626, -4.553, 8.594], [-6.079, -8.352, 8.725], [-6.079, 2.876, 8.725], [-6.079, -2.738, 8.725], [-8.972, -2.937, 9.21], [-8.972, -8.552, 9.21], [-8.972, 2.677, 9.21], [-8.079, -0.091, 9.775], [-8.079, -5.706, 9.775], [-0.337, -0.091, 9.775], [-8.936, -4.313, 10.279], [-8.936, -9.927, 10.279], [-8.936, 1.302, 10.279], [-8.95, -1.525, 10.213], [-8.95, -7.139, 10.213], [-1.208, -1.525, 10.213], [-11.614, -4.813, 10.279], [-3.872, 0.802, 10.279], [-3.872, -4.813, 10.279], [-6.017, -8.585, 10.432], [-6.017, 2.644, 10.432], [-6.017, -2.971, 10.432], [-6.566, -5.803, 10.652], [-14.308, -5.803, 10.652], [-6.566, -0.189, 10.652], [-13.184, -4.514, 10.974], [-5.442, 1.1, 10.974], [-5.442, -4.514, 10.974], [-10.264, -4.514, 11.358], [-2.522, 1.1, 11.358], [-10.264, 1.1, 11.358], [-6.393, -7.321, 11.523], [-6.393, 3.907, 11.523], [-6.393, -1.707, 11.523], [-9.343, -1.732, 11.89], [-9.332, -7.35, 11.892], [-1.591, -1.722, 11.895], [-10.474, -3.002, 12.211], [-10.476, -8.612, 12.197], [-2.726, -2.996, 12.191], [-9.963, -0.205, 12.474], [-9.95, -5.82, 12.453], [-2.24, -0.202, 12.465], [-7.766, -2.039, 12.533], [-7.755, -7.664, 12.54], [-7.759, 3.574, 12.537], [-12.814, -4.283, 12.647], [-5.068, 1.323, 12.653], [-5.048, -4.307, 12.656], [-5.099, -7.121, 12.686], [-12.854, -7.114, 12.671], [-5.11, -1.5, 12.675], [-11.927, -2.879, 13.174], [-4.186, 2.747, 13.157], [-4.182, -2.873, 13.127], [-5.162, -5.699, 13.65], [-12.941, -5.68, 13.615], [-5.19, -0.069, 13.634], [-10.001, -0.076, 14.202], [-10.023, -5.682, 14.173], [-2.305, -0.04, 14.191], [-7.574, -7.319, 14.218], [-7.564, 3.923, 14.213], [-7.576, -1.706, 14.206], [-6.744, -5.781, 14.315], [-14.512, -5.751, 14.305], [-6.761, -0.166, 14.329], [-9.195, -1.496, 14.822], [-9.202, -7.098, 14.778], [-1.463, -1.46, 14.748], [-11.612, -0.055, 14.816], [-11.641, -5.618, 14.72], [-3.927, -0.003, 14.799], [-11.67, -2.823, 14.939], [-3.928, 2.807, 14.897], [-3.904, -2.842, 14.859], [-9.236, -4.24, 14.694], [-9.238, -9.838, 14.698], [-9.202, 1.361, 14.723], [-6.776, -8.572, 15.135], [-6.769, 2.642, 15.114], [-6.757, -2.993, 15.045], [-7.598, -10.107, 15.123], [-7.55, 1.105, 15.155], [-7.585, -4.502, 15.075], [-10.006, -2.887, 15.542], [-10.024, -8.465, 15.51], [-2.248, -2.84, 15.424], [-13.041, -2.812, 16.051], [-5.285, 2.818, 16.032], [-5.276, -2.864, 15.934], [-11.834, -0.048, 16.528], [-11.89, -5.669, 16.409], [-4.292, 0.056, 16.5], [-12.884, -4.293, 17.0], [-4.996, 1.512, 17.151], [-5.109, -4.298, 16.959], [-5.288, -6.898, 16.985], [-13.115, -6.841, 16.763], [-5.387, -1.326, 16.762], [-7.749, -5.132, 16.646], [-7.811, -10.805, 16.674], [-7.745, 0.427, 16.72], [-9.786, -3.205, 17.258], [-9.881, -8.871, 17.206], [-9.799, 2.556, 17.13], [-10.51, -0.154, 17.602], [-10.48, -5.991, 17.226], [-2.922, -0.349, 17.429], [-9.232, -4.866, 17.442], [-1.558, 0.732, 17.457], [-9.182, 0.974, 17.494], [-14.134, -5.596, 17.507], [-6.845, -0.751, 17.601], [-6.385, -5.501, 17.533], [-15.68, -5.811, 19.54], [-11.26, 3.501, 18.448], [-10.143, 0.754, 19.566], [-13.6, -1.279, 19.365], [-17.073, -3.163, 19.232], [-20.694, -5.218, 19.34], [-15.086, 1.32, 19.54], [-18.495, -0.627, 19.23], [-14.299, -8.352, 19.438], [-16.379, 3.852, 19.2], [-12.272, -3.834, 19.116], [-13.214, -6.084, 19.655], [-16.749, -8.136, 19.192], [-7.651, 0.58, 19.556], [-11.19, -1.407, 19.256], [-14.682, -3.528, 19.519], [-18.109, -5.609, 19.457], [-12.64, 1.186, 19.318], [-16.039, -0.931, 19.466], [-19.447, -3.054, 18.83], [-13.919, 3.639, 19.547], [-17.551, 1.754, 19.472], [-13.939, -4.785, 21.564], [-17.493, -6.851, 21.5], [-16.11, -9.382, 21.528], [-11.89, -0.194, 21.498], [-15.378, -2.246, 21.519], [-18.875, -4.27, 21.442], [-13.269, 2.35, 21.54], [-16.82, 0.314, 21.536], [-20.245, -1.748, 21.517], [-14.669, 4.904, 21.524], [-10.481, -2.727, 21.478], [-15.034, -7.129, 21.534], [-10.833, 2.134, 21.451], [-9.431, -0.472, 21.514], [-12.889, -2.485, 21.484], [-16.449, -4.542, 21.538], [-19.926, -6.581, 21.474], [-14.308, 0.059, 21.529], [-17.846, -1.992, 21.434], [-21.327, -4.016, 21.495], [-15.753, 2.621, 21.54], [-11.48, -5.031, 21.521], [-15.73, -5.814, 23.617], [-11.507, 3.372, 23.617], [-10.099, 0.821, 23.617], [-13.618, -1.221, 23.617], [-17.137, -3.262, 23.617], [-20.656, -5.304, 23.617], [-15.026, 1.331, 23.617], [-18.545, -0.711, 23.617], [-14.322, -8.366, 23.617], [-16.433, 3.883, 23.617], [-12.21, -3.773, 23.617], [-13.266, -6.07, 23.617], [-16.785, -8.111, 23.617], [-7.636, 0.565, 23.617], [-11.155, -1.476, 23.617], [-14.674, -3.518, 23.617], [-18.193, -5.559, 23.617], [-12.562, 1.076, 23.617], [-16.081, -0.966, 23.617], [-19.601, -3.007, 23.617], [-13.97, 3.628, 23.617], [-17.489, 1.586, 23.617], [-13.97, -4.794, 25.699], [-17.489, -6.835, 25.699], [-16.081, -9.387, 25.699], [-11.858, -0.2, 25.699], [-15.378, -2.242, 25.699], [-18.897, -4.283, 25.699], [-13.266, 2.352, 25.699], [-16.785, 0.31, 25.699], [-20.304, -1.731, 25.699], [-14.674, 4.904, 25.699], [-10.451, -2.752, 25.699], [-15.026, -7.09, 25.699], [-10.803, 2.096, 25.699], [-9.395, -0.455, 25.699], [-12.914, -2.497, 25.699], [-16.433, -4.538, 25.699], [-19.952, -6.58, 25.699], [-14.322, 0.055, 25.699], [-17.841, -1.987, 25.699], [-21.36, -4.028, 25.699], [-15.73, 2.607, 25.699], [-11.507, -5.049, 25.699]]}, "notes_on_the_results": {"warnings": ["The first layer has been pulled out of shape. For 1 of its 22 Cr, the nearest atom of the film's other layers is 3.33 Å away, against 2.54 Å as it was laid. Parting the film just behind that layer wasn't calculated.", "The film wasn't laid on the reconstruction whose surface energy is given, but on a costlier one. On the lower one its height, its structure and any barrier could differ a good deal."], "why_null": "Values of work_of_adhesion_J_per_m2, work_to_part_J_per_m2, work_to_part_before_sides_relax_J_per_m2, work_to_part_by_PET_MAD_J_per_m2, given_back_as_sides_relax_J_per_m2, contact_angle_degrees, electron_barrier_with_HSE06_edges_eV and barrier_range_over_the_middle_atoms_eV that aren't known to be sound are left out."}, "run_times": ["search of a film's placings with PET-MAD (256 atoms): 607 s on 16 vCPUs (AMD EPYC).", "r²SCAN+rVV10 relaxation of a slab in our DFT code (256 atoms): 3,287 s on 60 vCPUs (Intel Xeon).", "r²SCAN+rVV10 relaxation of a slab in our DFT code, 6 runs (88 to 168 atoms): 120 to 2,638 s each on 16 vCPUs (AMD EPYC, Intel Xeon).", "r²SCAN+rVV10 levels of a slab in our DFT code (256 atoms): 196 s on 60 vCPUs (Intel Xeon)."]}